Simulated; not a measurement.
{"formula": "LuNbO4", "space_group": "C2/c", "property": "band gap", "method": {"name": "HSE06, without phonons or spin–orbit coupling, but for the values that name the coupling", "program": "dft", "known_error": "In our tests on 35 oxides of early transition metals to which it gave over 4 eV, HSE06's gap was always wider than the measured one, mostly an edge of absorption, by 1.0 eV on average."}, "notes": ["HSE06's band edges were sought on its k-mesh, at points where the ground state's bands lie at or near their edges, and where its own levels pointed to a narrower gap. So a place that symmetry doesn't fix is usually taken from those bands, and is only rough.", "Coordinates of k are in the reciprocal axes of the conventional cell."], "values": {"band_gap_eV": 5.23, "gap_type": "indirect", "valence_top_at": "Γ", "conduction_bottom_at": "near k = (0.09, 0, 0.4)", "least_direct_gap_eV": 5.32, "least_direct_gap_at": "Γ", "band_gap_with_spin_orbit_eV": 5.2}, "structure": {"cell": {"a": 7.015, "b": 10.833, "c": 5.054, "beta": 132.18}, "sites": [["Lu", "4e", 0, 0.1282, 0.25], ["Nb", "4e", 0, 0.6098, 0.25], ["O", "8f", 0.1652, 0.2881, 0.6631], ["O", "8f", 0.2498, 0.0324, 0.7931]], "relaxed_in": "r²SCAN", "starting_structure": "a calculated one from the Materials Project"}, "ground_state": {"method": "r²SCAN", "program": "dft", "energy_above_hull_meV_per_atom": 0, "band_gap_eV": 4.09, "magnetic_order": "none"}, "notes_on_the_results": {"notes": ["The gap with spin–orbit coupling is HSE06's, less the 0.03 eV that the coupling takes from the gap in r²SCAN on this structure."]}, "run_times": {"this_property": ["HSE06 single point with band energies (12 atoms, 45 k-points, bands at 6 k-points): 61 s on 16 vCPUs (Intel Xeon).", "r²SCAN+SOC single point with band energies (12 atoms, 75 k-points, with a search for the band edges): 4.2 min on 16 vCPUs (Intel Xeon).", "Together these used 83 vCPU-minutes.", "Of these, the runs added for a study of the band edges with spin–orbit coupling used 67 vCPU-minutes."]}}